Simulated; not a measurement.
{"series": "On ZnF₂(101), one Zn atom takes 1 of an anionic ligand in exchange for the surface's halide", "what_changes": "the ligand", "about": "These values are gathered from the members' own records, and the series may have further members that aren't given here. A pair of members is compared in the methods that have both. The methods disagree on it if two put it in opposite orders, each by more than any stated margin, and it's otherwise too close to tell if one is within that margin. Signs are counted likewise. A percentage is null where the mean size is within the margin. Agreement between methods doesn't show that they're right.", "quantities": [{"quantity": "the energy to take up the last ligand from its acid, in eV", "methods_and_checks": ["A model of a step in thermal atomic layer etching. Materials and reagents are varied systematically, so this pair needn't be a known or workable etch. Each value is the energy of its equation's right side less the left, so a large positive one is a very unfavourable step. What isn't in square brackets is a gas. Each gas is the one written molecule, though some would condense or form dimers, as those of Al and Ga do strongly. Plane-wave PAW DFT, with no zero-point terms. Learned potentials proposed the structures, r²SCAN+rVV10 converged them, and any other method is a single point on those. RPBE has no dispersion term, so can put a state that dispersion binds, as it does a large adsorbed molecule, far too high. This sort missed our check against the temperatures at which chlorosilanes and TiCl₄ begin to etch fluoride powders, which tests only an order. Over 17 cases, the energy of an atom's whole removal from one flat face in r²SCAN+rVV10 put 28 of 38 like pairs (74%) in the measured order, where the mark was 75% and chance gives 50%. Those cases rest on seven slabs, and no other ligand or sort of surface was tested. With two or more ligands on the atom, one search alone can miss a far lower form. "], "members": [{"member": "CH₃", "note": "[surface] + CH₄ → [Zn with 1 CH₃] + HF.", "r²SCAN+rVV10": 1.94, "HSE06-D3(BJ)": 1.84, "rev-vdW-DF2": 1.77, "RPBE": 1.89, "ωB97M-V": 1.92}, {"member": "Cl", "note": "[surface] + HCl → [Zn with 1 Cl] + HF.", "r²SCAN+rVV10": -0.4, "HSE06-D3(BJ)": -0.5, "rev-vdW-DF2": -0.39, "RPBE": -0.24, "ωB97M-V": -0.39}, {"member": "acac", "note": "[surface] + Hacac → [Zn with 1 acac] + HF. acac is acetylacetonate.", "r²SCAN+rVV10": -0.51, "HSE06-D3(BJ)": -0.48, "rev-vdW-DF2": -0.38, "RPBE": 0.29, "ωB97M-V": -0.51}, {"member": "hfac", "note": "[surface] + Hhfac → [Zn with 1 hfac] + HF. hfac is hexafluoroacetylacetonate.", "r²SCAN+rVV10": -0.71, "HSE06-D3(BJ)": -0.51, "rev-vdW-DF2": -0.42, "RPBE": 0.48, "ωB97M-V": -0.64}], "agreement": {"margin": 0.03, "all methods but RPBE": {"on_each_member's_sign": {"agree": 4, "disagree": 0}, "on_each_pair's_order": {"agree": 3, "disagree": 0, "too_close_to_tell": 3}}, "all methods": {"on_each_member's_sign": {"agree": 2, "disagree": 2}, "on_each_pair's_order": {"agree": 3, "disagree": 3}}, "HSE06-D3(BJ) against r²SCAN+rVV10": {"on_each_member's_sign": {"agree": 4, "disagree": 0}, "on_each_pair's_order": {"agree": 3, "disagree": 0, "too_close_to_tell": 3}, "mean_difference": 0.0075, "mean_absolute_difference_as_percent_of_the_mean_size": 12.1, "mean_absolute_difference_in_changes_between_members_as_percent_of_their_mean_size": 12.8}, "rev-vdW-DF2 against r²SCAN+rVV10": {"on_each_member's_sign": {"agree": 4, "disagree": 0}, "on_each_pair's_order": {"agree": 4, "disagree": 0, "too_close_to_tell": 2}, "mean_difference": 0.065, "mean_absolute_difference_as_percent_of_the_mean_size": 16.9, "mean_absolute_difference_in_changes_between_members_as_percent_of_their_mean_size": 18.6}, "ωB97M-V against r²SCAN+rVV10": {"on_each_member's_sign": {"agree": 4, "disagree": 0}, "on_each_pair's_order": {"agree": 6, "disagree": 0}, "mean_difference": 0.015, "mean_absolute_difference_as_percent_of_the_mean_size": 2.8, "mean_absolute_difference_in_changes_between_members_as_percent_of_their_mean_size": 3.5}, "RPBE against r²SCAN+rVV10": {"on_each_member's_sign": {"agree": 2, "disagree": 2}, "on_each_pair's_order": {"agree": 3, "disagree": 3}, "mean_difference": 0.525, "mean_absolute_difference_as_percent_of_the_mean_size": 61.8, "mean_absolute_difference_in_changes_between_members_as_percent_of_their_mean_size": 54.1}}}, {"quantity": "the energy for the atom to leave with its ligands, in eV", "methods_and_checks": ["A model of a step in thermal atomic layer etching. Materials and reagents are varied systematically, so this pair needn't be a known or workable etch. Each value is the energy of its equation's right side less the left, so a large positive one is a very unfavourable step. What isn't in square brackets is a gas. Each gas is the one written molecule, though some would condense or form dimers, as those of Al and Ga do strongly. Plane-wave PAW DFT, with no zero-point terms. Learned potentials proposed the structures, r²SCAN+rVV10 converged them, and any other method is a single point on those. RPBE has no dispersion term, so can put a state that dispersion binds, as it does a large adsorbed molecule, far too high. This sort missed our check against the temperatures at which chlorosilanes and TiCl₄ begin to etch fluoride powders, which tests only an order. Over 17 cases, the energy of an atom's whole removal from one flat face in r²SCAN+rVV10 put 28 of 38 like pairs (74%) in the measured order, where the mark was 75% and chance gives 50%. Those cases rest on seven slabs, and no other ligand or sort of surface was tested. With two or more ligands on the atom, one search alone can miss a far lower form. "], "members": [{"member": "CH₃", "note": "[Zn with 1 CH₃] → [vacancy] + ZnF(CH₃).", "r²SCAN+rVV10": 2.4, "HSE06-D3(BJ)": 2.2, "rev-vdW-DF2": 1.77, "RPBE": 0.74, "ωB97M-V": 2.28}, {"member": "Cl", "note": "[Zn with 1 Cl] → [vacancy] + ZnFCl.", "r²SCAN+rVV10": 3.46, "HSE06-D3(BJ)": 3.25, "rev-vdW-DF2": 2.77, "RPBE": 1.67, "ωB97M-V": 3.31}, {"member": "acac", "note": "[Zn with 1 acac] → [vacancy] + ZnF(acac).", "r²SCAN+rVV10": 3.69, "HSE06-D3(BJ)": 3.41, "rev-vdW-DF2": 2.99, "RPBE": 1.5, "ωB97M-V": 3.53}, {"member": "hfac", "note": "[Zn with 1 hfac] → [vacancy] + ZnF(hfac).", "r²SCAN+rVV10": 3.91, "HSE06-D3(BJ)": 3.47, "rev-vdW-DF2": 3.06, "RPBE": 1.34, "ωB97M-V": 3.71}], "agreement": {"margin": 0.03, "all methods but RPBE": {"on_each_member's_sign": {"agree": 4, "disagree": 0}, "on_each_pair's_order": {"agree": 6, "disagree": 0}}, "all methods": {"on_each_member's_sign": {"agree": 4, "disagree": 0}, "on_each_pair's_order": {"agree": 3, "disagree": 3}}, "HSE06-D3(BJ) against r²SCAN+rVV10": {"on_each_member's_sign": {"agree": 4, "disagree": 0}, "on_each_pair's_order": {"agree": 6, "disagree": 0}, "mean_difference": -0.282, "mean_absolute_difference_as_percent_of_the_mean_size": 8.4, "mean_absolute_difference_in_changes_between_members_as_percent_of_their_mean_size": 16.6}, "rev-vdW-DF2 against r²SCAN+rVV10": {"on_each_member's_sign": {"agree": 4, "disagree": 0}, "on_each_pair's_order": {"agree": 6, "disagree": 0}, "mean_difference": -0.717, "mean_absolute_difference_as_percent_of_the_mean_size": 21.3, "mean_absolute_difference_in_changes_between_members_as_percent_of_their_mean_size": 14.1}, "ωB97M-V against r²SCAN+rVV10": {"on_each_member's_sign": {"agree": 4, "disagree": 0}, "on_each_pair's_order": {"agree": 6, "disagree": 0}, "mean_difference": -0.158, "mean_absolute_difference_as_percent_of_the_mean_size": 4.7, "mean_absolute_difference_in_changes_between_members_as_percent_of_their_mean_size": 5.3}, "RPBE against r²SCAN+rVV10": {"on_each_member's_sign": {"agree": 4, "disagree": 0}, "on_each_pair's_order": {"agree": 3, "disagree": 3}, "mean_difference": -2.05, "mean_absolute_difference_as_percent_of_the_mean_size": 61.0, "mean_absolute_difference_in_changes_between_members_as_percent_of_their_mean_size": 65.8}}}, {"quantity": "the energy of the whole removal from this site, in eV", "methods_and_checks": ["A model of a step in thermal atomic layer etching. Materials and reagents are varied systematically, so this pair needn't be a known or workable etch. Each value is the energy of its equation's right side less the left, so a large positive one is a very unfavourable step. What isn't in square brackets is a gas. Each gas is the one written molecule, though some would condense or form dimers, as those of Al and Ga do strongly. Plane-wave PAW DFT, with no zero-point terms. Learned potentials proposed the structures, r²SCAN+rVV10 converged them, and any other method is a single point on those. RPBE has no dispersion term, so can put a state that dispersion binds, as it does a large adsorbed molecule, far too high. This sort missed our check against the temperatures at which chlorosilanes and TiCl₄ begin to etch fluoride powders, which tests only an order. Over 17 cases, the energy of an atom's whole removal from one flat face in r²SCAN+rVV10 put 28 of 38 like pairs (74%) in the measured order, where the mark was 75% and chance gives 50%. Those cases rest on seven slabs, and no other ligand or sort of surface was tested. With two or more ligands on the atom, one search alone can miss a far lower form. "], "members": [{"member": "CH₃", "note": "[surface] + CH₄ → [vacancy] + ZnF(CH₃) + HF.", "r²SCAN+rVV10": 4.34, "HSE06-D3(BJ)": 4.04, "rev-vdW-DF2": 3.54, "RPBE": 2.63, "ωB97M-V": 4.19}, {"member": "Cl", "note": "[surface] + HCl → [vacancy] + ZnFCl + HF.", "r²SCAN+rVV10": 3.05, "HSE06-D3(BJ)": 2.75, "rev-vdW-DF2": 2.38, "RPBE": 1.43, "ωB97M-V": 2.92}, {"member": "acac", "note": "[surface] + Hacac → [vacancy] + ZnF(acac) + HF.", "r²SCAN+rVV10": 3.18, "HSE06-D3(BJ)": 2.93, "rev-vdW-DF2": 2.61, "RPBE": 1.79, "ωB97M-V": 3.02}, {"member": "hfac", "note": "[surface] + Hhfac → [vacancy] + ZnF(hfac) + HF.", "r²SCAN+rVV10": 3.2, "HSE06-D3(BJ)": 2.96, "rev-vdW-DF2": 2.64, "RPBE": 1.82, "ωB97M-V": 3.07}], "agreement": {"margin": 0.03, "all methods but RPBE": {"on_each_member's_sign": {"agree": 4, "disagree": 0}, "on_each_pair's_order": {"agree": 5, "disagree": 0, "too_close_to_tell": 1}}, "all methods": {"on_each_member's_sign": {"agree": 4, "disagree": 0}, "on_each_pair's_order": {"agree": 5, "disagree": 0, "too_close_to_tell": 1}}, "HSE06-D3(BJ) against r²SCAN+rVV10": {"on_each_member's_sign": {"agree": 4, "disagree": 0}, "on_each_pair's_order": {"agree": 5, "disagree": 0, "too_close_to_tell": 1}, "mean_difference": -0.272, "mean_absolute_difference_as_percent_of_the_mean_size": 7.9, "mean_absolute_difference_in_changes_between_members_as_percent_of_their_mean_size": 5.9}, "rev-vdW-DF2 against r²SCAN+rVV10": {"on_each_member's_sign": {"agree": 4, "disagree": 0}, "on_each_pair's_order": {"agree": 5, "disagree": 0, "too_close_to_tell": 1}, "mean_difference": -0.65, "mean_absolute_difference_as_percent_of_the_mean_size": 18.9, "mean_absolute_difference_in_changes_between_members_as_percent_of_their_mean_size": 21.1}, "ωB97M-V against r²SCAN+rVV10": {"on_each_member's_sign": {"agree": 4, "disagree": 0}, "on_each_pair's_order": {"agree": 5, "disagree": 0, "too_close_to_tell": 1}, "mean_difference": -0.142, "mean_absolute_difference_as_percent_of_the_mean_size": 4.1, "mean_absolute_difference_in_changes_between_members_as_percent_of_their_mean_size": 2.8}, "RPBE against r²SCAN+rVV10": {"on_each_member's_sign": {"agree": 4, "disagree": 0}, "on_each_pair's_order": {"agree": 5, "disagree": 0, "too_close_to_tell": 1}, "mean_difference": -1.52, "mean_absolute_difference_as_percent_of_the_mean_size": 44.3, "mean_absolute_difference_in_changes_between_members_as_percent_of_their_mean_size": 31.4}}}, {"quantity": "the energy of the whole removal from the bulk crystal, in eV", "methods_and_checks": ["A model of a step in thermal atomic layer etching. Materials and reagents are varied systematically, so this pair needn't be a known or workable etch. Each value is the energy of its equation's right side less the left, so a large positive one is a very unfavourable step. What isn't in square brackets is a gas. Each gas is the one written molecule, though some would condense or form dimers, as those of Al and Ga do strongly. Plane-wave PAW DFT, with no zero-point terms. Learned potentials proposed the structures, r²SCAN+rVV10 converged them, and any other method is a single point on those. RPBE has no dispersion term, so can put a state that dispersion binds, as it does a large adsorbed molecule, far too high. This sort missed our check against the temperatures at which chlorosilanes and TiCl₄ begin to etch fluoride powders, which tests only an order. Over 17 cases, the energy of an atom's whole removal from one flat face in r²SCAN+rVV10 put 28 of 38 like pairs (74%) in the measured order, where the mark was 75% and chance gives 50%. Those cases rest on seven slabs, and no other ligand or sort of surface was tested. With two or more ligands on the atom, one search alone can miss a far lower form. "], "members": [{"member": "CH₃", "note": "[Zn's share of the crystal] + CH₄ → ZnF(CH₃) + HF.", "r²SCAN+rVV10": 3.47, "HSE06-D3(BJ)": 3.13, "rev-vdW-DF2": 2.72, "RPBE": 1.84, "ωB97M-V": 3.31}, {"member": "Cl", "note": "[Zn's share of the crystal] + HCl → ZnFCl + HF.", "r²SCAN+rVV10": 2.18, "HSE06-D3(BJ)": 1.85, "rev-vdW-DF2": 1.55, "RPBE": 0.65, "ωB97M-V": 2.04}, {"member": "acac", "note": "[Zn's share of the crystal] + Hacac → ZnF(acac) + HF.", "r²SCAN+rVV10": 2.31, "HSE06-D3(BJ)": 2.02, "rev-vdW-DF2": 1.78, "RPBE": 1.0, "ωB97M-V": 2.14}, {"member": "hfac", "note": "[Zn's share of the crystal] + Hhfac → ZnF(hfac) + HF.", "r²SCAN+rVV10": 2.33, "HSE06-D3(BJ)": 2.05, "rev-vdW-DF2": 1.81, "RPBE": 1.03, "ωB97M-V": 2.19}], "agreement": {"margin": 0.03, "all methods but RPBE": {"on_each_member's_sign": {"agree": 4, "disagree": 0}, "on_each_pair's_order": {"agree": 5, "disagree": 0, "too_close_to_tell": 1}}, "all methods": {"on_each_member's_sign": {"agree": 4, "disagree": 0}, "on_each_pair's_order": {"agree": 5, "disagree": 0, "too_close_to_tell": 1}}, "HSE06-D3(BJ) against r²SCAN+rVV10": {"on_each_member's_sign": {"agree": 4, "disagree": 0}, "on_each_pair's_order": {"agree": 5, "disagree": 0, "too_close_to_tell": 1}, "mean_difference": -0.31, "mean_absolute_difference_as_percent_of_the_mean_size": 12.1, "mean_absolute_difference_in_changes_between_members_as_percent_of_their_mean_size": 5.7}, "rev-vdW-DF2 against r²SCAN+rVV10": {"on_each_member's_sign": {"agree": 4, "disagree": 0}, "on_each_pair's_order": {"agree": 5, "disagree": 0, "too_close_to_tell": 1}, "mean_difference": -0.608, "mean_absolute_difference_as_percent_of_the_mean_size": 23.6, "mean_absolute_difference_in_changes_between_members_as_percent_of_their_mean_size": 20.3}, "ωB97M-V against r²SCAN+rVV10": {"on_each_member's_sign": {"agree": 4, "disagree": 0}, "on_each_pair's_order": {"agree": 5, "disagree": 0, "too_close_to_tell": 1}, "mean_difference": -0.153, "mean_absolute_difference_as_percent_of_the_mean_size": 5.9, "mean_absolute_difference_in_changes_between_members_as_percent_of_their_mean_size": 2.8}, "RPBE against r²SCAN+rVV10": {"on_each_member's_sign": {"agree": 4, "disagree": 0}, "on_each_pair's_order": {"agree": 5, "disagree": 0, "too_close_to_tell": 1}, "mean_difference": -1.44, "mean_absolute_difference_as_percent_of_the_mean_size": 56.1, "mean_absolute_difference_in_changes_between_members_as_percent_of_their_mean_size": 31.1}}}]}